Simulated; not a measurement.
{"step": "Ti(CH3CH(CH3)O)2* → Ti(CH3CH(CH3)O)* + CH3CH(CH3)O*", "face": "C54-TiSi₂(111)", "about": "Part of a network of reactions for the thermal atomic layer deposition of TiSi2 on itself. The slab was cut from the crystal at rev-vdW-DF2's lattice (a = 4.805, b = 8.267, c = 8.541 Å), and is 6.9 Å thick, with its lowest 42% of atoms held and Si outermost. In rev-vdW-DF2 it had the lowest surface energy of 26 endings of 9 low-index faces that aren't polar, each in its smallest cell, at chemical potentials midway between those of the film's equilibria with its two neighbouring solids. In rev-vdW-DF2's tests of this slab with Cl, CO and an adatom, a finer k-mesh than the energies' moved an energy of adsorption by up to 0.01 eV (1.1%), a wider cell (where the site was the same) by 0.006 eV (0.5%), and more held layers by 0.04 eV (3.5%), where the percentages are of those energies' mean size. The film is taken to be this form of the crystal, though it may grow in another, or be amorphous.", "method": "Plane-wave PAW DFT in our DFT code. rev-vdW-DF2 made the structures and vibrations, from starts that learned potentials proposed, and r²SCAN+rVV10, optB88-vdW and RPBE are single points on those structures. optB88-vdW is close kin to rev-vdW-DF2, so their agreement shows little, and RPBE has no dispersion, so it binds large fragments too weakly. A star marks what is adsorbed. Each fragment is alone in its cell on a clean face, where a film that grows is crowded and rough. Energies are electronic, with no zero-point energy unless they say so. The slab is Ti24Si48, with its lowest 30 atoms held, in a cell of 1.36 nm² by 25 Å, with a dipole correction. Its k-mesh is 2×2 shifted for structures and 3×3 for energies, which are extrapolated from a Gaussian smearing of 0.2 eV. Each energy had a search for lower electronic states. rev-vdW-DF2's also tested for a magnet, and the other methods have spin only where it found one. Wavenumbers are with the slab held still, so by the reduced mass the stretch of a bond to one of its atoms is too low, by up to about half where that atom is much the lighter. Reactants and products are each at their lowest found, and apart, from runs that aren't among those timed here. Atoms count as bonded within 1.22 times the sum of their covalent radii plus 0.1 Å, and hollows of different stacking aren't told apart.", "search": "The learned potential PET-MAD began 18 scans and 40 guesses with the bonds half made, and refined the lowest, which it also tried at 24 other places. Another learned potential climbed from 32 copies of the lowest tops. DFT tried 4 of the lowest paths, and a lower one may exist. Moves between sites and conformers are taken to be faster than the step. One calculator jumped between all these structures, which is the likely cause of any warning on its trajectory's energy.", "known_errors": ["Against 15 barriers of small molecules on Ru, Rh, Ir and NiAl, derived from measurements (three are those of functionals that match molecular beams, one of them RPBE), the mean absolute error was 0.41 eV (46% of the mean size) in rev-vdW-DF2, 0.50 (55%) in r²SCAN+rVV10, 0.35 (39%) in optB88-vdW and 0.16 (18%) in RPBE. On average rev-vdW-DF2 put the 7 from the gas 0.56 eV (77%) too low, the 5 splittings on the surface 0.29 eV (31%) too low and the 3 recombinations 0.28 eV (22%) too high. In rev-vdW-DF2, 29 differences between them of over 0.2 eV (0.87 on average) were 58% off, and 86% had the right sign. So rev-vdW-DF2 missed our pass mark (0.2 eV and 25%, with differences under 50% off and 85% right in sign). RPBE met it. Trends between faces are barely tested. No measured case had a halogen, a precursor or a large ligand, or was on Mo or a silicide.", "In all 26 whole reactions that were checked against tabulated enthalpies (of metal halides, carbonyls and RuO₄), all four methods put the way from the gaseous precursor to the film too far uphill, by a mean 1.6 to 1.9 eV a molecule (47% to 57% of the mean size). Their spread doesn't show this error, and how it's shared among the steps is unknown.", "A random 162 steps were searched again on PET-MAD alone, about three times as hard and from another seed. In rev-vdW-DF2 its top was over 0.1 eV lower (about 14% of a typical barrier) in 24, and that much higher in 11. Only 10 of the lower ones were converged saddles that lead to the products, and those were at most 0.5 eV lower.", "As a test of the program alone, VASP made r²SCAN+rVV10 single points on the same structures for 1099 steps of smaller fragments without spin. Its barriers differed from our DFT code's by a mean 0.004 eV (0.6% of their mean size), and by at most 0.03."], "outcome": "The top is a saddle that was converged on DFT's forces, with a negative curvature along its mode. DFT relaxations from its two sides gave the structures before and after it. Those could stop at 0.05 eV/Å, so either may be a shelf and no true minimum.", "top_above_the_reactants_eV": {"rev-vdW-DF2": 0.31, "r²SCAN+rVV10": 0.36, "optB88-vdW": 0.34, "RPBE": 0.13, "range": "0.23 eV, 81% of their mean size (0.05 eV without RPBE)"}, "reaction_energy_eV": {"rev-vdW-DF2": 0.04, "r²SCAN+rVV10": 0.04, "optB88-vdW": 0.13, "RPBE": -0.05, "range": "0.18 eV, of values near zero (0.09 eV without RPBE)", "signs": "differ, but only by RPBE's"}, "rates": {"about": "By transition-state theory, at kT/h over the highest in free energy of the top and the two sides, with no tunnelling, diffusion or count of equivalent paths. Where two fragments meet, a constant is per site, and is to be multiplied by both coverages. The adsorbate's atoms vibrate harmonically on a rigid slab, with imaginary modes and those under 50 cm⁻¹ raised to that, which understates the entropy of what is loosely bound.", "°C": [200, 300, 400], "forward": {"rev-vdW-DF2_zero_point_change_to_the_top_eV": -0.02, "rev-vdW-DF2_prefactor_over_the_top_at_300_°C_per_s": "3.7e+12", "log10_rate_constant_per_s": {"rev-vdW-DF2": [9.4, 10.0, 10.4], "r²SCAN+rVV10": [8.9, 9.5, 10.0], "optB88-vdW": [9.1, 9.7, 10.1], "RPBE": [11.3, 11.6, 11.7], "range": [2.4, 2.1, 1.7], "range_without_RPBE": [0.5, 0.5, 0.4]}}, "backward": {"rev-vdW-DF2_zero_point_change_to_the_top_eV": -0.01, "rev-vdW-DF2_prefactor_over_the_top_at_300_°C_per_s": "3.1e+12", "log10_rate_constant_per_s": {"rev-vdW-DF2": [9.7, 10.2, 10.6], "r²SCAN+rVV10": [9.2, 9.8, 10.2], "optB88-vdW": [10.4, 10.7, 11.0], "RPBE": [10.7, 11.0, 11.2], "range": [1.5, 1.2, 1.0], "range_without_RPBE": [1.2, 0.9, 0.8]}}}, "in_rev-vdW-DF2": {"apart": {"Ti(CH3CH(CH3)O)2*": "Ti to 4 Si and 1 Ti; O to 1 Si", "Ti(CH3CH(CH3)O)*": "Ti to 4 Si and 2 Ti", "CH3CH(CH3)O*": "O to 1 Si and 1 Ti"}, "along_the_path": {"before": {"eV_against_the_top_on_the_structures_mesh": -0.14, "parting_Ti1–O12_Å": 2.1, "bonded": "Ti to 3 Si and 1 Ti; O to 1 Si"}, "top": {"eV_against_the_top_on_the_structures_mesh": 0.0, "parting_Ti1–O12_Å": 2.62, "bonded": "Ti to 4 Si and 2 Ti; O to 1 Si"}, "after": {"eV_against_the_top_on_the_structures_mesh": -0.25, "parting_Ti1–O12_Å": 3.6, "bonded": "Ti to 4 Si and 2 Ti; O to 1 Si"}}, "at_the_top": {"bonds_to_the_slab_Å": {"Ti1–Si(s)": [2.58, 2.59, 2.78, 2.91], "Ti1–Ti(s)": [2.84, 3.35], "O12–Si(s)": [1.71]}, "own_bonds_Å": {"C2–C6": 1.52, "C6–C8": 1.52, "C6–O12": 1.46, "C13–C17": 1.52, "C17–C19": 1.52, "Ti1–O23": 1.78, "C17–O23": 1.42}, "bader_charge_e": 0.1, "bader_charges_e": {"Ti1": 1.44, "C2": 0.02, "C6": 0.45, "C8": 0.03, "O12": -1.32, "C13": 0.02, "C17": 0.52, "C19": 0.02, "O23": -1.08}, "work_function_eV": {"clean": 4.68, "with_it": 4.1}, "d_band_centre_of_the_bonded_atoms_when_clean_eV": 1.08, "largest_move_of_a_slab_atom_Å": 0.25, "wavenumbers_cm-1": "47i 32 38 43 47 51 93 97 113 160 177 184 195 226 230 243 269 307 338 400 427 439 457 560 597 813 840 900 902 905 912 920 982 1081 1103 1112 1125 1146 1153 1305 1311 1313 1323 1341 1347 1357 1364 1422 1425 1426 1428 1434 1438 1448 1450 2846 2881 2931 2934 2937 2943 2999 3002 3008 3008 3015 3016 3017 3020", "structure_Å": "Ti1 0.00 0.00 0.87; C2 1.22 -4.21 3.24; H3 2.05 -3.76 3.79; H4 0.71 -4.94 3.89; H5 1.63 -4.76 2.38; C6 0.24 -3.14 2.77; H7 -0.57 -3.61 2.18; C8 -0.37 -2.35 3.92; H9 0.41 -1.82 4.48; H10 -0.91 -3.03 4.60; H11 -1.09 -1.61 3.54; O12 0.95 -2.21 1.91; C13 -0.70 2.66 3.53; H14 -0.59 3.35 4.38; H15 -1.70 2.19 3.59; H16 -0.65 3.23 2.60; C17 0.40 1.60 3.57; H18 0.33 1.03 4.51; C19 1.79 2.21 3.44; H20 2.56 1.42 3.44; H21 1.87 2.77 2.50; H22 1.99 2.89 4.28; O23 0.20 0.67 2.51; Ti(s) -0.24 -0.04 -1.96; Ti(s) 2.67 -0.76 -0.99; Si(s) -1.15 -2.23 -0.61; Si(s) 1.54 1.52 -0.54; Si(s) 1.14 -2.45 0.22; Si(s) -2.02 1.41 0.06"}}, "run_times": ["a search for a fragment's poses with the learned potential PET-MAD (95 atoms): 751 s on 16 vCPUs (AMD EPYC).", "a search for a step's saddles with the learned potential PET-MAD (95 atoms): 1,291 s on 16 vCPUs (AMD EPYC).", "rev-vdW-DF2 search for a saddle and its ends in our DFT code, with the learned potential PET-MAD choosing the steps, 2 runs (95 atoms): 485 to 965 s each on 16 vCPUs (AMD EPYC).", "rev-vdW-DF2 relaxation of a slab in our DFT code (72 atoms): 25 s on 16 vCPUs (AMD EPYC).", "rev-vdW-DF2 single point on a slab in our DFT code, with a search for lower electronic states, 3 runs (72 to 95 atoms): 14 to 282 s each on 16 vCPUs (AMD EPYC).", "r²SCAN+rVV10 single point on a slab in our DFT code, with a search for lower electronic states, 2 runs (72 to 95 atoms): 85 to 131 s each on 16 vCPUs (AMD EPYC).", "optB88-vdW single point on a slab in our DFT code, with a search for lower electronic states, 2 runs (72 to 95 atoms): 27 to 38 s each on 16 vCPUs (AMD EPYC).", "RPBE single point on a slab in our DFT code, with a search for lower electronic states, 2 runs (72 to 95 atoms): 19 to 31 s each on 16 vCPUs (AMD EPYC).", "searches for saddles and their ends with a learned potential, and not DFT (95 atoms): 9 s on one shared H100.", "rev-vdW-DF2 force constants of an adsorbate by finite differences in our DFT code, 4 runs (95 atoms): 384 to 505 s each on 16 vCPUs (AMD EPYC)."]}